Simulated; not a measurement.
{"formula": "Ra2LaCu2TaO8", "space_group": "P4/mmm", "property": "relaxed structure and formation energy", "method": {"name": "r²SCAN", "program": "dft", "known_error": "On oxides and halides in our tests, it missed measured formation enthalpies by 0.07 eV per atom and volumes by 1% on average."}, "notes": ["A learned potential took the relaxation's first steps, and DFT finished it. No distortion of lower symmetry was looked for, except any that an order of spins or orbitals brings, so the crystal may be unstable against one.", "The values with spin–orbit coupling rest on a further run, with no atom moved and the spins started along c. All the others leave it out.", "The hull is built from a list of measured and predicted phases of these elements, in the same method. Most of those were relaxed by a learned potential and then loosely by DFT, which in a few left the potential's cell as it was.", "In our tests the cohesive energies of 22 transition metals missed by 0.4 eV per atom on average, and a compound carries its elements' errors in proportion.", "A label such as O1 counts that element's sites, in the structure's order.", "Our list of phases has no other structure of this formula, so none was compared.", "Nearly all the compounds of Ra from which the hull is built are copies of like elements' compounds, so a missing competing phase is likelier than usual.", "Radium has no stable isotope, so this crystal is radioactive.", "Its gap is called direct or indirect in the zone of the magnetic cell, which is twice as large as the crystal's primitive cell and folds its bands.", "r²SCAN can choose the wrong magnetic order, or give one to a crystal that really has none."], "caution": "Some of these results are doubtful; see the notes after them.", "structure": {"cell": {"a": 3.992, "c": 12.382}, "sites": [["Ra", "2g", 0, 0, 0.3061], ["La", "1a", 0, 0, 0], ["Cu", "2h", 0.5, 0.5, 0.1395], ["Ta", "1d", 0.5, 0.5, 0.5], ["O", "2e", 0, 0.5, 0.5], ["O", "2h", 0.5, 0.5, 0.3412], ["O", "4i", 0, 0.5, 0.126]], "relaxed_in": "r²SCAN", "before_relaxation": {"source": "a guess, made by putting other elements into another crystal's structure, with its cell estimated from like compounds, by learned potentials and a fit to DFT's volumes", "space_group": "P4/mmm", "cell": {"a": 3.989, "c": 12.616}, "sites": [["Ra", "2g", 0, 0, 0.2971], ["La", "1a", 0, 0, 0], ["Cu", "2h", 0.5, 0.5, 0.13], ["Ta", "1d", 0.5, 0.5, 0.5], ["O", "2e", 0, 0.5, 0.5], ["O", "2h", 0.5, 0.5, 0.3444], ["O", "4i", 0, 0.5, 0.1246]]}}, "values": {"formation_energy_eV_per_atom": -2.593, "energy_above_hull_meV_per_atom": 0, "cohesive_energy_eV_per_atom": 5.83, "band_gap_eV": 0.42, "gap_is_direct": false, "least_direct_gap_eV": 0.95, "density_g_per_cm3": 8.64, "volume_Å3_per_atom": 14.09, "magnetic_order": "antiferromagnetic", "kind_of_order_is_decided_in_this_method": true, "net_moment_μB_per_formula_unit": 0.0, "formation_energy_with_spin_orbit_eV_per_atom": -2.592, "band_gap_with_spin_orbit_eV": 0.41, "dimensions_of_bonding": 3, "is_polar": false, "nearest_neighbours_Å": {"Ta–O": 1.97, "Cu–O": 2.0, "La–O": 2.53, "Ra–O": 2.86}, "neighbours": {"Ra": "12 O (4 at 2.86, 4 at 2.99 and 4 at 3.12 Å) [RaO₁₂ cuboctahedron]", "La": "8 O at 2.53 Å [LaO₈ cube]", "Cu": "5 O (4 at 2.00 and 1 at 2.50 Å) [CuO₅ square pyramid]", "Ta": "6 O (2 at 1.97 and 4 at 2.00 Å) [TaO₆ octahedron]", "O1": "2 Ta at 2.00 Å (180° apart) and 4 Ra at 3.12 Å", "O2": "1 Ta at 1.97 Å, 1 Cu at 2.50 Å (Ta–O–Cu 180°) and 4 Ra at 2.86 Å", "O3": "2 Cu at 2.00 Å (170° apart), 2 La at 2.53 Å and 2 Ra at 2.99 Å"}, "shortest_distances_of_other_pairs_Å": {"La–Cu": 3.31, "Cu–Cu": 3.45, "Ra–Cu": 3.5, "Ra–Ta": 3.71, "Ra–La": 3.79, "Ra–Ra": 3.99, "La–La": 3.99, "Ta–Ta": 3.99}, "lowest_mixture_of_other_formulas": [{"formula": "Ra2LaTaO6", "space_group": "R-3", "share_of_atoms": 0.714, "formation_energy_eV_per_atom": -3.32, "structure_is_by_analogy": true}, {"formula": "CuO", "space_group": "C2/c", "share_of_atoms": 0.286, "formation_energy_eV_per_atom": -0.771, "structure_is_from": "the Materials Project"}], "energy_above_that_mixture_meV_per_atom": -2}, "notes_on_the_results": {"notes": ["Through its 12 O, Ra shares faces with 5 Ra, 1 La, 4 Cu and 4 Ta, and corners with 8 Ra and 4 La. Through its 8 O, La shares faces with 2 Ra, edges with 4 La and 8 Cu, and corners with 8 Ra. Through its 5 O, Cu shares faces with 4 Ra, edges with 4 La, and corners with 4 Cu (Cu–O–Cu 170°) and 1 Ta. Through its 6 O, Ta shares faces with 8 Ra, and corners with 2 Cu and 4 Ta (Ta–O–Ta 180°).", "The formation energy is relative to bcc Ra, double hcp La, fcc Cu, bcc Ta and O₂ molecules.", "The relaxed crystal is itself among the listed phases, one built by analogy with a form of Ba₂LaCu₂TaO₈.", "Without a U, the gap in r²SCAN of a compound with moments on an open d shell can be several times too narrow."]}, "run_times": {"relaxation_and_ground_state": ["The learned potential PET-MAD, first guess at the structure, which DFT may not use (14 atoms): 14 s on 4 vCPUs (AMD EPYC).", "r²SCAN single point, 11 runs: from 8 s (14 atoms, 100 k-points, light settings) to 84 s (14 atoms, 50 k-points, spin-polarised) on 4 vCPUs, summing to 5.7 min.", "r²SCAN single point, 10 runs (spin-polarised): from 25 s (28 atoms, 75 k-points, light settings) to 84 s (14 atoms, 486 k-points) on 16 vCPUs (Intel Xeon), summing to 7.8 min.", "r²SCAN relaxation, 4 runs (spin-polarised): from 65 s (14 atoms, 196 k-points, 5 steps) to 2.8 min (14 atoms, 196 k-points, 8 steps) on 16 vCPUs (Intel Xeon), summing to 7.2 min.", "r²SCAN single point with band energies, 4 runs (28 atoms, spin-polarised): from 39 s (49 k-points, bands at 10 k-points) to 84 s (100 k-points, bands at 59 k-points) on 16 vCPUs (Intel Xeon), summing to 3.9 min.", "r²SCAN+SOC single point with band energies (28 atoms, 49 k-points, bands at 10 k-points): 5.4 min on 16 vCPUs (Intel Xeon).", "Together these used 6.9 vCPU-hours."]}}